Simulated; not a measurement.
{"formula": "ScPdGa4", "space_group": "Cmcm", "property": "relaxed structure and formation energy", "method": {"name": "r²SCAN", "program": "dft", "known_error": "On alloys and other crystals with few anions or none in our tests, it missed measured formation enthalpies by 0.05 eV per atom and volumes by 1.5% on average. Its competing phases and elements may have used any of our builds. Put on one zero, their energies agreed within 0.13 meV per atom in nine of ten, but about one magnetic run in fifty ended in another state."}, "notes": ["The hull is built from a list of measured and predicted phases of these elements, in the same method. Most of those were relaxed by a learned potential and then loosely by DFT, which in a few left the potential's cell as it was.", "In our tests the cohesive energies of 22 transition metals missed by 0.4 eV per atom on average, and a compound carries its elements' errors in proportion.", "The states at the Fermi level are averaged over about 0.1 eV.", "A label such as Ga1 counts that element's sites, in the structure's order.", "The formation energy is relative to hcp Sc (ferromagnetic in r²SCAN, unlike the real metal; the moments lower that metal by about 40 meV per Sc atom), fcc Pd (ferromagnetic in r²SCAN, unlike the real metal; the moments lower that metal by about 10 meV per Pd atom) and α-Ga.", "Our list of phases has no other structure of this formula, so none was compared."], "values": {"formation_energy_eV_per_atom": -0.521, "energy_above_hull_meV_per_atom": 40, "cohesive_energy_eV_per_atom": 3.77, "band_gap_eV": 0.0, "states_at_fermi_level_per_eV_per_atom": 0.25, "unenhanced_sommerfeld_coefficient_mJ_per_K2_per_mol_of_atoms": 0.6, "density_g_per_cm3": 6.99, "volume_Å3_per_atom": 17.03, "magnetic_order": "none", "dimensions_of_bonding": 3, "is_polar": false, "nearest_neighbours_Å": {"Pd–Ga": 2.47, "Ga–Ga": 2.62, "Sc–Ga": 2.74}, "neighbours": {"Sc": "13 Ga at 2.74 to 3.47 Å and 2 Pd at 3.06 Å", "Pd": "7 Ga (1 at 2.47, 2 at 2.50 and 4 at 2.57 Å) and 2 Sc at 3.06 Å", "Ga1": "8 Ga (2 at 2.62, 4 at 2.78 and 2 at 3.32 Å) and 4 Sc at 3.24 Å", "Ga2": "1 Pd at 2.47 Å, 3 Sc (1 at 2.74 and 2 at 3.47 Å) and 8 Ga (4 at 2.78 and 4 at 3.01 Å)", "Ga3": "3 Pd (1 at 2.50 and 2 at 2.57 Å), 6 Ga at 2.62 to 3.13 Å and 3 Sc (2 at 2.94 and 1 at 3.29 Å)"}, "shortest_distances_of_other_pairs_Å": {"Pd–Pd": 3.99}, "lowest_mixture_of_other_formulas": [{"formula": "ScPdGa5", "space_group": "P4/mmm", "share_of_atoms": 0.729, "formation_energy_eV_per_atom": -0.491, "structure_is_by_analogy": true}, {"formula": "Sc3PdGa5", "space_group": "P-62m", "share_of_atoms": 0.188, "formation_energy_eV_per_atom": -0.79, "structure_is_by_analogy": true}, {"formula": "PdGa", "space_group": "P2_13", "share_of_atoms": 0.083, "formation_energy_eV_per_atom": -0.656, "structure_is_from": "the Materials Project"}], "energy_above_that_mixture_meV_per_atom": 40}, "structure": {"cell": {"a": 4.115, "b": 14.954, "c": 6.644}, "sites": [["Sc", "4c", 0, 0.3747, 0.25], ["Pd", "4c", 0, 0.723, 0.25], ["Ga", "4a", 0, 0, 0], ["Ga", "4c", 0, 0.5577, 0.25], ["Ga", "8f", 0, 0.1741, 0.0474]], "relaxed_in": "r²SCAN", "before_relaxation": {"source": "a calculated one from the Alexandria database", "space_group": "P2_1/m", "cell": {"a": 4.199, "b": 6.642, "c": 7.816, "beta": 105}, "sites": [["Sc", "2e", 0.3664, 0.25, 0.7432], ["Pd", "2e", 0.7206, 0.25, 0.4419], ["Ga", "2a", 0, 0, 0], ["Ga", "2e", 0.5547, 0.25, 0.1107], ["Ga", "4f", 0.1755, 0.0464, 0.3481]]}}, "notes_on_the_results": {"notes": ["DFT reaches this structure both by itself and after a learned potential has taken the relaxation's first steps. No distortion of lower symmetry was looked for, except any that an order of spins or orbitals brings, so the crystal may be unstable against one.", "The crystal's relaxation began in space group P2_1/m with 12 atoms in the primitive cell, and ended within 0.03 Å of the higher symmetry of space group Cmcm.", "No lower state came from starting with parallel or opposed spins."]}, "run_times": {"relaxation_and_ground_state": ["The learned potential PET-MAD, first guess at the structure, which DFT may not use (12 atoms): 10 s on 4 vCPUs (AMD EPYC).", "r²SCAN single point, 5 runs (12 atoms): from 10 s (54 k-points, spin-polarised) to 17 s (168 k-points, light settings) on 4 vCPUs (AMD EPYC), summing to 64 s.", "r²SCAN single point, 8 runs (spin-polarised, light settings): from 9 s (12 atoms, 162 k-points) to 25 s (24 atoms, 84 k-points) on 16 vCPUs (AMD EPYC), summing to 2.3 min.", "r²SCAN relaxation, 3 runs (12 atoms): from 11 s (72 k-points, 5 steps) to 33 s (450 k-points, 4 steps) on 16 vCPUs (AMD EPYC), summing to 65 s.", "r²SCAN single point with band energies (12 atoms, 224 k-points, bands at 345 k-points): 15 s on 16 vCPUs (AMD EPYC).", "Together these used 64 vCPU-minutes."]}}